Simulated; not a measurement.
{"conductor": "RhAl (CsCl type)", "fault": "antiphase boundary on (3 1 0), with the vector 1/2[1 -1 1]", "series": ["Planar faults in RhAl (CsCl type)", "The antiphase boundary on (3 1 0), with the vector 1/2[1 -1 1], in CsCl type conductors"], "method_of_the_energies": "Plane-wave PAW DFT in our DFT code, at 0 K, without vibrations or spin–orbit coupling. The periodic cell has 76 atoms, and two faults about 18 Å apart, which an inversion makes alike. r²SCAN relaxed its atoms (to 0.015 eV/Å, on a coarser mesh, and without the program's test for saddles) and its third vector. The energies are single points on a mesh of 424 k-points in the whole zone, in 2 layers along the normal, with a Gaussian smearing of 0.15 eV extrapolated to none, and with the search for lower electronic states on. Those in PBEsol and RPBE are on r²SCAN's structures, scaled evenly to each method's own bulk volume. The plane waves fade out smoothly around 450 eV in r²SCAN, 450 eV in PBEsol and 450 eV in RPBE. The fault's energy is the excess over the perfect crystal, on the same k-points in the plane, so that much of their error cancels.", "method_of_the_resistance": "Landauer transmission at zero bias between two semi-infinite perfect crystals, from plane-wave PAW DFT in our DFT code, in r²SCAN, PBEsol and LAK (the meta-GGA of Lebeda, Aschebrock and Kümmel), all on one structure. The junction's potential comes from a slab of 104 atoms, with about 15 Å or more of each crystal, k-points that span 38 Å or more, a Gaussian smearing of 0.1 eV and no search for lower electronic states. The program then solved that slab again with Fermi–Dirac occupations at 300 K, on k-points that it chose for an error of 2% in the resistance (240 inequivalent ones in r²SCAN, where the table of runs counts the first run's). Each crystal's potential comes from a bulk run of its own. The plane waves fade out smoothly around 450 eV in r²SCAN, 360 eV in PBEsol and 570 eV in LAK. The conductance per area, G, is averaged over the electrons' energies at 300 K, with the atoms at rest, and is summed over 945 inequivalent k-points in r²SCAN, which the program refined. With G₁ and G₂ the perfect crystals' ballistic conductances, the specific resistance is 1/G − (1/G₁ + 1/G₂)/2, a formula that takes the arriving electrons' directions to be randomised. 1 fΩ m² is 10⁻¹⁵ Ω m². The junction is one fault of the periodic cell, cut midway to the next on each side, and not relaxed again.", "structure_found_by": "The crystal above a plane was moved by the vector. r²SCAN relaxed that from a shaken start, in its smallest repeat. So it's the sharp fault, with no search for a wider or rebuilt one.", "tests": "For four faults in Cu, Ru and NiAl, a cell about 1.5 times as long, on finer meshes, changed the energy by under 1% and the resistance by under 3%. On 15 ordered grain boundaries in 11 conductors, 25 Å of each crystal in the slab changed the resistance by at most 0.5%. As a second code, SIESTA with TBtrans repeated 21 of our smaller general boundaries and faults in PBEsol, on the same structures and by the same formula. Of those, 9 had guests, and all were drawn at random. Our DFT code's whole resistance differed from SIESTA's by a median 0.9%, and by at most 19%.", "lab_check": "We found no usable measurement of the resistance of a boundary or fault in such a compound. On elemental metals' clean boundaries this method missed its lab check, as in earlier studies, since real polycrystals resisted up to several times as much. These energies haven't been compared with measurements.", "geometry": {"r²SCAN_lattice_constants_A": [2.979, 2.979, 2.979], "further_slide_as_it_relaxed_A": 0.0}, "energy_J_m2": {"r²SCAN": 1.953, "PBEsol": 1.902, "RPBE": 1.7}, "resistance": {"r²SCAN": {"specific_resistance_fOhm_m2": 1.5, "conductance_per_fOhm_m2": 0.2694, "perfect_crystal's_ballistic_conductance_per_fOhm_m2": 0.452, "percent_of_channels_reflected": 40.4, "program's_estimate_of_the_k_sum's_error_in_the_conductance_percent": 1.0}, "PBEsol": {"specific_resistance_fOhm_m2": 1.49, "conductance_per_fOhm_m2": 0.2739, "perfect_crystal's_ballistic_conductance_per_fOhm_m2": 0.462, "percent_of_channels_reflected": 40.7, "program's_estimate_of_the_k_sum's_error_in_the_conductance_percent": 1.0}, "LAK": {"specific_resistance_fOhm_m2": 1.56, "conductance_per_fOhm_m2": 0.2595, "perfect_crystal's_ballistic_conductance_per_fOhm_m2": 0.437, "percent_of_channels_reflected": 40.6, "program's_estimate_of_the_k_sum's_error_in_the_conductance_percent": 1.0}}, "its_range_across_methods_as_percent_of_their_mean": 5.0, "resistivity_that_one_such_fault_across_a_line_every_10_nm_would_add_uOhm_cm": {"r²SCAN": 15.0, "PBEsol": 14.9, "LAK": 15.6}, "copper_by_the_same_methods": {"of": "the mean of six asymmetric high-angle grain boundaries", "specific_resistance_fOhm_m2": {"r²SCAN": 0.185, "PBEsol": 0.184, "LAK": 0.19}, "this_one's_over_that": {"r²SCAN": 8.1, "PBEsol": 8.1, "LAK": 8.2}}, "the_fault": {"about": "In r²SCAN, against the perfect crystal with as many atoms. An atom is disturbed if its dozen or so nearest neighbours lie, as a root mean square, over 0.26 Å from their places on either side, where one of the wrong element counts as missing.", "repeat's_area_A2": 28.1, "excess_volume_A3_per_A2": 0.26, "disturbed_atoms_per_nm2": 42.8, "thickness_of_their_layer_A": 4.9, "change_in_pairs_within_2.78_A_per_nm2": {"Al–Al": 0.0, "Al–Rh": -42.8, "Rh–Rh": 0.0}, "shortest_distances_A": {"Al–Al": {"here": 2.79, "in_the_bulk": 2.98}, "Al–Rh": {"here": 2.45, "in_the_bulk": 2.58}, "Rh–Rh": {"here": 2.83, "in_the_bulk": 2.98}}, "roomiest_hole's_distance_to_its_atoms_A": {"here": 1.8, "in_the_bulk": 1.67}}, "structure": {"repeat_in_the_plane_A": [[2.9785, 0.0, 0.0], [0.0, 9.419, 0.0]], "lower_crystal": {"fills_the_heights_below_A": -0.471, "vectors_A": [[-2.9785, 0.0, 0.0], [0.0, -9.419, 0.0], [0.0, 2.8257, 0.9419]], "atoms_A": [["Rh", 2.979, 3.768, -1.884], ["Al", 1.489, 4.71, 0.0]]}, "atoms_between_A": [["Al", 1.489, 4.71, 0.0], ["Rh", 0.0, 0.0, 0.0], ["Al", 1.489, 7.539, 0.939], ["Rh", 0.0, 2.819, 0.953], ["Rh", 0.0, 5.644, 1.865], ["Al", 1.489, 0.938, 1.9], ["Rh", 0.0, 8.482, 2.81], ["Al", 1.489, 3.755, 2.842], ["Al", 1.489, 6.571, 3.741], ["Rh", 0.0, 1.869, 3.808], ["Rh", 0.0, 4.698, 4.687], ["Al", 1.489, 0.007, 4.751], ["Rh", 0.0, 7.521, 5.558], ["Al", 1.489, 2.805, 5.712], ["Al", 1.489, 5.632, 6.627], ["Rh", 0.0, 0.857, 6.754], ["Al", 1.489, 8.344, 7.465], ["Rh", 0.0, 3.764, 7.496], ["Rh", 0.0, 6.618, 8.367], ["Al", 1.489, 2.02, 8.519], ["Al", 0.0, 9.274, 9.633], ["Rh", 1.49, 4.678, 9.785], ["Rh", 1.489, 7.53, 10.657], ["Al", 0.0, 2.951, 10.686], ["Rh", 1.489, 1.019, 11.397], ["Al", 0.0, 5.663, 11.526], ["Al", 0.0, 8.489, 12.44], ["Rh", 1.489, 3.773, 12.594], ["Al", 0.0, 1.869, 13.4], ["Rh", 1.489, 6.597, 13.465], ["Rh", 1.489, 0.006, 14.344], ["Al", 0.0, 4.724, 14.411], ["Al", 0.0, 7.54, 15.31], ["Rh", 1.49, 2.813, 15.341], ["Al", 0.0, 0.937, 16.252], ["Rh", 1.49, 5.651, 16.287], ["Rh", 1.49, 8.476, 17.199], ["Al", 0.0, 3.756, 17.213], ["Al", 0.0, 6.585, 18.152], ["Rh", 1.49, 1.876, 18.152]], "upper_crystal": {"fills_the_heights_above_A": 18.623, "vectors_A": [[-2.9785, 0.0, 0.0], [0.0, -9.419, 0.0], [0.0, 2.8257, 0.9419]], "atoms_A": [["Rh", 1.49, 5.644, 16.268], ["Al", 0.0, 6.585, 18.152]]}}, "run_times": ["r²SCAN relaxation of the bulk, in our DFT code (2 atoms): 7 s on 16 vCPUs (AMD EPYC).", "r²SCAN relaxation of the faulted cell, in our DFT code (76 atoms): 117 s on 16 vCPUs (AMD EPYC).", "r²SCAN single points of the grains' perfect crystals, in our DFT code, 2 runs (2 atoms): 14 to 202 s each on 16 vCPUs (AMD EPYC, Intel Xeon 6975P-C).", "r²SCAN single point of the bicrystal, in our DFT code (76 atoms): 48 s on one H100.", "PBEsol relaxation of the bulk, in our DFT code (2 atoms): 8 s on one H200.", "PBEsol single point of the bicrystal, in our DFT code (76 atoms): 33 s on one H100.", "PBEsol single points of the grains' perfect crystals, in our DFT code (2 atoms): 110 s on 16 vCPUs (AMD EPYC 9755).", "RPBE relaxation of the bulk, in our DFT code (2 atoms): 7 s on one H200.", "RPBE single point of the bicrystal, in our DFT code (76 atoms): 38 s on one H100.", "RPBE single points of the grains' perfect crystals, in our DFT code (2 atoms): 124 s on 16 vCPUs (Intel Xeon 6975P-C).", "r²SCAN transmission in our DFT code (104 atoms): 239 s on one H100.", "PBEsol transmission in our DFT code (104 atoms): 185 s on one H100.", "LAK transmission in our DFT code (104 atoms): 280 s on one H100."]}